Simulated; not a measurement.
{"formula": "Ba2LaAg6", "space_group": "P6/mmm", "property": "plasma frequency and Fermi velocity", "method": {"name": "r²SCAN", "program": "The DFT code and BoltzTraP2 26.3.1", "known_error": "In our tests on 28 metals, its plasma frequencies missed the measured ones by 13% in the median and were mostly too high, most of all in the magnets Fe and FeSn, at 1.7 and 2.6 times the measured."}, "notes": ["BoltzTraP2 interpolated the bands from 3072 irreducible k-points. The sums over the Fermi surface are at 300 K, without spin–orbit coupling. The plasma frequency is Drude's, unscreened. All electrons are taken to have one mean free path λ, which isn't calculated. Correlations that make electrons heavier are left out."], "structure": {"cell": {"a": 8.395, "c": 4.099}, "sites": [["Ba", "2c", "1/3", "2/3", 0], ["La", "1a", 0, 0, 0], ["Ag", "6k", 0.3287, 0, 0.5]], "relaxed_in": "r²SCAN", "starting_structure": "a calculated one from the Alexandria database"}, "values": {"plasma_frequency_eV": 3.74, "rms_fermi_velocity_1e5_m_per_s": 4.81, "resistivity_times_mean_free_path_1e-16_ohm_m2": 18.7, "lowest_plasma_frequency_eV": 2.71, "highest_plasma_frequency_eV": 4.16, "resistivity_times_mean_free_path_along_best_axis_1e-16_ohm_m2": 16.1, "resistivity_times_mean_free_path_along_worst_axis_1e-16_ohm_m2": 28.0}, "ground_state": {"method": "r²SCAN", "program": "dft", "energy_above_hull_meV_per_atom": 35, "magnetic_order": "none"}, "notes_on_the_results": {"notes": ["The plasma frequency is 4.16 eV in the ab plane and 2.71 along c, with a root mean square of 3.74. On their own k-mesh, these sums have 0.64 states per eV and atom at the Fermi level.", "The resistivity times λ is 16.1 × 10⁻¹⁶ Ω m² in the ab plane and 28.0 along c, with a harmonic mean of 18.7."]}, "run_times": {"this_property": ["r²SCAN single point with band energies (9 atoms, 250 k-points, bands at 42 k-points): 17 s on 4 vCPUs (AMD EPYC).", "r²SCAN single point with band energies, 14 runs (9 atoms, 250 k-points): from 10 s (bands at 90 k-points) to 32 s (bands at 768 k-points) on 16 vCPUs (AMD EPYC), summing to 4.4 min.", "BoltzTraP2, band interpolation and Boltzmann transport, 6 runs (9 atoms, 7 bands): from 5 s (42 irreducible k-points) to 2.3 min (3,072 irreducible k-points) on 4 vCPUs (AMD EPYC), summing to 3.1 min.", "Together these used 84 vCPU-minutes."]}}